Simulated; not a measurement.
{"formula": "SrMoSiO5", "space_group": "C2/c", "property": "electric field gradients and quadrupole couplings", "method": {"name": "r²SCAN+U (U = 2.7 eV on Mo)", "program": "dft", "known_error": "In our tests on 74 crystals, none a known magnet or with a U, 83 quadrupole couplings lay typically 10% from the measured ones, but small ones can be far off, and in four salts with nearly degenerate d orbitals Fe's Mössbauer splittings were mostly 1.6 to 3 times too large."}, "notes": ["The gradients are for atoms at rest. Vzz is the tensor's principal value of largest size. A coupling is the size of eQVzz/h, for the isotope's tabulated quadrupole moment Q (Stone, IAEA, INDC(NDS)-0833, 2021). A site's number counts its element's sites in the structure's order.", "The gradients are those of the magnetic state, whose order, uneven filling of the orbitals or slight distortion can give a site a gradient or an asymmetry that the structure's symmetry forbids. Where it makes a site's atoms differ, the largest is given. An NQR line leaves out the hyperfine field of that order, which would split it.", "The remaining notes are on the crystal's structure and ground state.", "The gap in r²SCAN+U may be too narrow, but a U on Mo or W can also open a gap in a crystal that is really a metal.", "r²SCAN+U can choose the wrong magnetic order, or give one to a crystal that really has none."], "caution": "Some of these results are doubtful; see the notes after them.", "values": {"sites": {"Sr": {"Vzz_1e21_V_per_m2": 10.4, "asymmetry": 0.3, "isotope": "87Sr", "quadrupole_coupling_size_MHz": 76.5, "highest_NQR_line_MHz": 12.7}, "Mo": {"Vzz_1e21_V_per_m2": -12.9, "asymmetry": 0.97, "isotope": "95Mo", "quadrupole_coupling_size_MHz": 6.88, "highest_NQR_line_MHz": 1.83}, "Si": {"Vzz_1e21_V_per_m2": 0.64, "asymmetry": 0.32}, "O1": {"Vzz_1e21_V_per_m2": 1.59, "asymmetry": 0.34, "Vzz_axis": "at 28° to its shortest bond (to Mo)", "isotope": "17O", "quadrupole_coupling_size_MHz": 0.981, "highest_NQR_line_MHz": 0.288}, "O2": {"Vzz_1e21_V_per_m2": 6.24, "asymmetry": 0.39, "Vzz_axis": "at 21° to its shortest bond (to Si)", "isotope": "17O", "quadrupole_coupling_size_MHz": 3.86, "highest_NQR_line_MHz": 1.13}, "O3": {"Vzz_1e21_V_per_m2": 6.86, "asymmetry": 0.34, "Vzz_axis": "at 13° to its shortest bond (to Si)", "isotope": "17O", "quadrupole_coupling_size_MHz": 4.25, "highest_NQR_line_MHz": 1.25}}}, "structure": {"cell": {"a": 6.795, "b": 9.088, "c": 7.295, "beta": 114.25}, "sites": [["Sr", "4e", 0, 0.3338, 0.25], ["Mo", "4a", 0, 0, 0], ["Si", "4e", 0, 0.6852, 0.25], ["O", "4e", 0, 0.0629, 0.25], ["O", "8f", 0.0975, 0.2145, 0.6197], ["O", "8f", 0.1838, 0.4258, 0.9045]], "relaxed_in": "r²SCAN+U (U = 2.7 eV on Mo)", "starting_structure": "a calculated one from the Alexandria database"}, "ground_state": {"method": "r²SCAN+U", "program": "dft", "energy_above_hull_meV_per_atom": 2, "magnetic_order": "antiferromagnetic"}, "notes_on_the_results": {"notes": ["By Löwdin's projections, O1's p orbital along the axis of Vzz holds 1.60 electrons, and the two across it 1.65 each on average; O2's p orbital along the axis of Vzz holds 1.60 electrons, and the two across it 1.76 each on average; O3's p orbital along the axis of Vzz holds 1.60 electrons, and the two across it 1.76 each on average. These counts move charge from anions to cations, so they compare only between sites with like neighbours, and to about 0.03 electron. In our tests an imbalance of under 0.2 electron followed the gradient poorly.", "Where the asymmetry is near 1, Vzz's sign and axis say little.", "The remaining notes are on the crystal's structure and ground state.", "The electrons with a U may settle in several states, and this is the lowest that a search found in this cell."]}, "run_times": {"this_property": ["r²SCAN+U single point with electric field gradients (32 atoms, 96 k-points, spin-polarised): 45 s on 16 vCPUs (AMD EPYC).", "r²SCAN+U single point (32 atoms, 96 k-points, spin-polarised): 42 s on 16 vCPUs (AMD EPYC).", "Together these used 23 vCPU-minutes."]}}